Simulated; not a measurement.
{"formula": "BAsO4", "space_group": "I-4", "property": "point defect", "of": {"defect": "F on O's site"}, "method": {"name": "r²SCAN supercell at one k-point, searched from several starting structures in PBEsol, corrected for its size, and set against HSE06's band edges", "program": "VASP 6.6.1, with our DFT code for the band edges and the permittivity, and pydefect 0.10.1 for the correction"}, "notes": ["Charges from +1 to −1 were calculated, in a supercell of 78 atoms whose images lie 10.0 Å apart. There, at one mean-value k-point, away from Γ, VASP relaxed eleven defect structures with PBEsol, and then, with r²SCAN, the best at each charge that the defect held. A relaxation stops, often at its first step in the second functional, once it is predicted to gain under 4 meV more in the first or 8 meV in the second, and that gain is counted. One that runs out of steps may have up to 50 meV left. The size correction (after Kumagai and Oba) uses a static permittivity of 5.1 to 6.0 by axis.", "The remaining notes are on the crystal's structure and ground state.", "The gap in r²SCAN is typically 20 to 30% too narrow, by our tests."], "caution": "Some of these results are doubtful; see the notes after them.", "structure": {"cell": {"a": 4.486, "c": 6.813}, "sites": [["B", "2a", 0, 0, 0], ["As", "2c", 0, 0.5, 0.25], ["O", "8g", 0.1579, 0.2246, 0.1175]], "relaxed_in": "r²SCAN", "starting_structure": "a measured one from the Crystallography Open Database"}, "values": {"host_band_gap_eV": 6.86, "stable_charges": [1, -1], "further_charges_may_be_stable": true, "transition_levels": [{"charges": "+1/-1", "above_valence_band_eV": 3.94, "below_conduction_band_eV": 2.92}], "formation_energy_with_fermi_level_at_valence_band_top_eV": {"+1": -2.11, "0": 1.9, "-1": 5.78}, "formation_energy_with_fermi_level_in_mid_gap_eV": 1.32, "growth_for_these_energies": {"favours_the_defect": "most", "chemical_potentials_from_elements_at_0_K_eV": {"F": -2.65, "O": -1.38}, "in_equilibrium_with": ["solid B₂O₃ from the Materials Project", "solid AsF₃ from the Materials Project", "solid AsOF from Alexandria"]}, "capture_of_a_carrier": {"charge_before": -1, "captures": "hole", "zero_phonon_line_eV": 3.88, "relaxation_energy_eV": 1.22, "mean_phonon_energy_meV": 86, "huang_rhys_factor": 14.2, "classical_barrier_to_nonradiative_capture_eV": 1.44, "emission_peak_if_radiative_eV": 2.65, "emission_width_at_300_K_eV": 0.79}}, "ground_state": {"method": "r²SCAN", "program": "our DFT code", "energy_above_hull_meV_per_atom": 0, "magnetic_order": "none"}, "notes_on_the_results": {"notes": ["Aligned by the mean electrostatic potential, HSE06's valence-band top lies 0.86 eV below r²SCAN's, and its conduction-band bottom 0.50 eV above r²SCAN's, whose gap is 5.50 eV with the supercell's settings. Unless it is said below, a deep level stays put while those edges move, so its depth changes by that edge's shift.", "The level (+1/−1) takes more than one electron at once, but there the charge 0 lies 0.07 eV higher, so near that a negative U isn't shown.", "At a charge of +1, it has 1 As at 1.72 Å, where O had 1 B at 1.47 Å and 1 As at 1.69 Å (of which 1 B is now 2.20 Å away), and lies 0.3 Å off the site. At a charge of −1, it has 1 B at 1.39 Å, where O had 1 B at 1.47 Å and 1 As at 1.69 Å (of which 1 As is now 2.57 Å away), and lies 0.9 Å off the site.", "At a charge of −1 the defect can capture a hole from the valence-band top, which frees 3.88 eV. The atoms then move, by 2.7 amu^½ Å in mass-weighted distance, and give 1.22 eV to phonons, so the emission peaks at 2.65 eV. Of that relaxation, 0.31 eV is the correction for the cell's size, mostly for the ions' polarisation beyond it. The motion and its forces are only those within the cell. By the forces that set off that motion, the phonons' mean energy is 86 meV, and so the Huang–Rhys factor is 14. That makes the band 0.76 eV wide at half its height in the cold, and 0.79 eV at 300 K. The two states' parabolas cross 1.4 eV up, which is the classical barrier to capture without light. Any error in HSE06's gap passes into these energies. This capture is at the level (0/−1), 3.88 eV above the valence-band top and 2.99 eV below the conduction-band bottom. That isn't among the levels above, since the state at a charge of 0 misses being stable by 0.07 eV where it comes nearest. In that state, with one unpaired electron and 72% of the atoms' spin on one As and two O, it has 1 B at 1.44 Å, where O had 1 B at 1.47 Å and 1 As at 1.69 Å (of which 1 As is now 2.31 Å away), and lies 0.5 Å off the site. Stiff modes rule the phonons' mean energy, so the Huang–Rhys factor is a lower bound. The hole is taken from its band's edge, though by this method it first traps itself in this crystal, by 0.91 eV, which would lower the zero-phonon line by as much. In our tests in GaN, this method's emission peaks were 0.15 to 0.9 eV too low.", "F₂ and O₂ are taken as no richer than at 1000 K and 1 bar, and all else is at 0 K. With the Fermi level less than 2.11 eV above the valence-band top, or less than 1.08 eV below the conduction-band bottom, its energy is below zero, so it would form until it had pushed the Fermi level back.", "Only the nearest neighbours are listed, so longer bonds may be left out. HSE06 often makes so wide a gap too narrow, by a few tenths of an eV or, in the widest, by over 2 eV, so levels may lie further from one edge or both than is given, and one just inside the true gap may be missed. The edges' error also passes into the formation energies of charged states, and of those with a shallow or localised carrier.", "The remaining notes are on the crystal's structure and ground state.", "An estimate puts this formula's other structure higher. It rests on a stored DFT result in our DFT code's r²SCAN+rVV10, shifted by a fit to the scale of our DFT code's r²SCAN. Only the shift depends on a structure that a learned potential relaxed."], "on_the_method": {"known_error": "Twenty donors' levels were 0.15 eV from measured ones on average, but the seven deeper than 0.1 eV were 0.4 off and the worst 1.4; formation energies were 0.5 eV off for Schottky and Frenkel pairs, nearly all in halides, and a like calculation of neutral oxygen vacancies was 0.8 eV off."}}, "run_times": {"this_property": ["Our DFT code, r²SCAN single point (6 atoms, 5×5×5 k-mesh): 4 s on 4 vCPUs (Intel Xeon 6975P-C).", "Our DFT code, HSE06 single point with band energies (6 atoms, 75 k-points, bands at 2 k-points): 12 s on 16 vCPUs (Intel Xeon).", "Our DFT code, r²SCAN single point with band energies (6 atoms, 7×7×7 k-mesh, bands at 4 k-points): 6 s on 4 vCPUs (Intel Xeon).", "Our DFT code, r²SCAN DFPT Γ-point phonons, permittivity and Born charges with their ground state (6 atoms, 5×5×5 k-mesh, further k-points of its own for the field's response): 17 s on 4 vCPUs (AMD EPYC).", "pydefect, finite-size charge corrections, 11 runs: 2 to 3 s each on 4 vCPUs (AMD EPYC), summing to 25 s.", "Its runs, timed or not, include those on the perfect crystal, and any on an element, but not those behind its hull of competing phases."]}}